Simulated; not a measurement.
{"formula": "Mg14NbZn", "space_group": "P-6m2", "property": "magnetic ground state among collinear orders", "method": {"name": "r²SCAN", "program": "dft", "known_error": "On metals with no moment on V to Ni or in an f shell in our tests, it told rightly whether a magnet has a net moment or is an antiferromagnet in 4 of 7, gave moments to 7 of 18 that have no magnetic order, and made weak magnets' moments several times too large. Its competing phases and elements may have used any of our builds. Put on one zero, their energies agreed within 0.13 meV per atom in nine of ten, but about one magnetic run in fifty ended in another state."}, "notes": ["The moments are spins alone, and a site's is that within a sphere whose radius is about 0.4 of its atom's shortest bond."], "caution": "Some of these results are doubtful; see the notes after them.", "structure": {"cell": {"a": 6.274, "c": 10.003}, "sites": [["Mg", "2g", 0, 0, 0.2456], ["Mg", "3j", 0.8307, 0.1693, 0], ["Mg", "3k", 0.8345, 0.1655, 0.5], ["Mg", "6n", 0.4938, 0.5062, 0.2508], ["Nb", "1c", "1/3", "2/3", 0], ["Zn", "1d", "1/3", "2/3", 0.5]], "relaxed_in": "r²SCAN", "starting_structure": "a calculated one from the Alexandria database"}, "values": {"magnetic_order": "antiferromagnetic", "kind_of_order_is_decided_in_this_method": true, "net_moment_μB_per_formula_unit": 0.0, "site_moments_μB": {"Nb": [1.36, -1.36]}, "list_of_orders": [{"order": "the ground state's order (spins opposed in 2/3 of the Nb–Nb pairs at 6.26 Å and all at 9.99 Å)", "energy_meV_per_magnetic_atom": -41}, {"order": "spins opposed in 2/3 of the Nb–Nb pairs at 6.26 Å and none at 9.99 Å", "energy_meV_per_magnetic_atom": -33}, {"order": "parallel spins (0.4 μB on Nb)", "energy_meV_per_magnetic_atom": -2.9}, {"order": "no moments", "energy_meV_per_magnetic_atom": 0}]}, "ground_state": {"method": "r²SCAN", "program": "dft", "energy_above_hull_meV_per_atom": 89}, "notes_on_the_results": {"notes": ["By their coarse meshes of k-points, the list's energies can be several meV off.", "Spins are opposed in 2/3 of the Nb–Nb pairs at 6.27 Å. The spins form alternating (101) layers, 4.8 Å apart. Only some starts reach its moments, and DFT often gives such a metal moments that the real one lacks, so this one's may not be real.", "This is the lowest state found from six collinear starts. The list's distances and energies, per Nb, are from rougher runs with fewer k-points, on the structure relaxed from parallel spins. With the two compared states relaxed and with the full k-points, this state lies 36 meV per Nb below the state without moments.", "This order opposes as many of the nearest spins as it can, but they form triangles, whose three spins can't all be opposed. So a non-collinear order, which this search leaves out, may be lower.", "In its magnetic order, a distortion shifts atoms by up to 0.01 Å, which is averaged out in the structure that is given."]}}